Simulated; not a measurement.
{"formula": "In2Ge2O7", "space_group": "Fd-3m", "property": "point defect", "of": {"defect": "F on O's site", "site": ["O", "48f", 0.4214, 0.125, 0.125]}, "method": {"name": "r²SCAN supercell at one k-point, searched from several starting structures in PBEsol, corrected for its size, and set against HSE06's band edges", "program": "VASP 6.6.1, with our DFT code for the band edges and the permittivity, and pydefect 0.10.1 for the correction", "known_error": "Twenty donors' levels were 0.15 eV from measured ones on average, but the seven deeper than 0.1 eV were 0.4 off and the worst 1.4; formation energies were 0.5 eV off for Schottky and Frenkel pairs, nearly all in halides, and a like calculation of neutral oxygen vacancies was 0.8 eV off."}, "notes": ["The remaining notes are on the crystal's structure and ground state.", "The gap of an oxide of Zn, Cd, In or tetravalent Sn in r²SCAN is often half the real one."], "caution": "Some of these results are doubtful; see the notes after them.", "values": {"host_band_gap_eV": 3.09, "stable_charges": [1, 0], "further_charges_may_be_stable": true, "transition_levels": [{"charges": "+1/0", "above_valence_band_eV": 3.08, "below_conduction_band_eV": 0.01, "kind": "shallow donor"}], "formation_energy_with_fermi_level_at_valence_band_top_eV": {"+1": -2.74, "0": 0.34}, "formation_energy_with_fermi_level_in_mid_gap_eV": -1.2, "growth_for_these_energies": {"favours_the_defect": "most", "chemical_potentials_from_elements_at_0_K_eV": {"F": -3.6, "O": -2.73}, "in_equilibrium_with": ["elemental Ge", "solid GeO₂ from the Materials Project", "solid InOF from the Materials Project"]}}, "structure": {"origin_choice": 2, "cell": {"a": 9.738}, "sites": [["In", "16c", 0, 0, 0], ["Ge", "16d", 0.5, 0.5, 0.5], ["O", "8a", 0.125, 0.125, 0.125], ["O", "48f", 0.4214, 0.125, 0.125]], "relaxed_in": "r²SCAN", "starting_structure": "a calculated one from the Materials Project"}, "ground_state": {"method": "r²SCAN", "program": "our DFT code", "energy_above_hull_meV_per_atom": 0, "magnetic_order": "none"}, "notes_on_the_results": {"notes": ["Charges from +1 to −1 were calculated, in a supercell of 88 atoms whose images lie 9.7 Å apart. There, at one mean-value k-point, away from Γ, VASP relaxed ten defect structures with PBEsol, and then, with r²SCAN, the best at each charge that the defect held. A relaxation stops, often at its first step in the second functional, once it is predicted to gain under 4 meV more in the first or 8 meV in the second, and that gain is counted. One that runs out of steps may have up to 50 meV left. The size correction (after Kumagai and Oba) uses a static permittivity of 19.8. Of two sites it is on the one that is lowest at a charge of +1, by 1.21 eV in PBEsol. Its other charges were started only there, and on another site its levels may differ.", "Aligned by the mean electrostatic potential, HSE06's valence-band top lies 0.80 eV below r²SCAN's, and its conduction-band bottom 0.21 eV above r²SCAN's, whose gap is 2.07 eV with the supercell's settings. Unless it is said below, a deep level stays put while those edges move, so its depth changes by that edge's shift.", "The level (+1/0) is shallow: no deeper state of its electron was found by a search that began in PBEsol, and a hydrogen-like model with a calculated band mass of 0.23 free-electron masses binds it by under 0.01 eV.", "At a charge of +1, it has 2 Ge at 1.96 Å, where O had 2 Ge at 1.88 Å and 2 In at 2.40 Å (of which 2 In are now 2.62 Å away).", "At a charge of −1 the extra electrons spread widely from each of the search's usual starting structures that settled in PBEsol, whose conduction band lies too low. So three distorted starting structures were relaxed again at a k-point where that band lies 1.34 eV higher. None gave a settled structure with those electrons localised in the gap. A DX centre isn't ruled out.", "F₂ and O₂ are taken as no richer than at 1000 K and 1 bar, and all else is at 0 K. With the Fermi level less than 2.74 eV above the valence-band top its energy is below zero, so it would form until it had pushed the Fermi level back.", "Only the nearest neighbours are listed, so longer bonds may be left out. HSE06 often makes so wide a gap too narrow, by a few tenths of an eV or, in the widest, by over 2 eV, so levels may lie further from one edge or both than is given, and one just inside the true gap may be missed. The edges' error also passes into the formation energies of charged states, and of those with a shallow or localised carrier."]}, "run_times": {"this_property": ["Our DFT code, r²SCAN single point (22 atoms, 4×4×4 k-mesh): 5 s on 4 vCPUs (AMD EPYC 9R45).", "Our DFT code, HSE06 single point with band energies (22 atoms, 4×4×4 k-mesh, bands at 1 k-point): 37 s on 16 vCPUs (AMD EPYC).", "Our DFT code, r²SCAN single point with band energies (22 atoms, 5×5×5 k-mesh, bands at 4 k-points): 7 s on 4 vCPUs (AMD EPYC 9R45).", "Our DFT code, r²SCAN DFPT Γ-point phonons, permittivity and Born charges with their ground state (22 atoms, 4×4×4 k-mesh, further k-points of its own for the field's response): 2.2 min on 4 vCPUs (Intel Xeon).", "pydefect, finite-size charge corrections, 10 runs: 2 to 3 s each on 4 vCPUs (AMD EPYC), summing to 24 s.", "Its runs, timed or not, include those on the perfect crystal, and any on an element, but not those behind its hull of competing phases."]}}